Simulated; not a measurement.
{"formula": "UPdSn", "space_group": "P6_3/mmc", "property": "surface energy and work function", "of": {"face": "(0 0 0 1)", "terminations": ["PdSn, with U at 1.48 Å beneath it as cut", "U, with PdSn at 1.48 Å beneath it as cut"]}, "method": {"name": "r²SCAN on a slab", "program": "dft", "known_error": "In our r²SCAN tests on four faces of Fe and Ni, work functions were 0.25 to 1.0 eV too low, and Fe's mean surface energy matched measurement; other magnets' are untested."}, "notes": ["The slab was started in the crystal's magnetic order, and no other was tried at the face.", "Its f electrons can settle in other orbitals than the crystal's, which isn't checked directly. In our tests that moved a metal's surface energy by about 0.1 J/m², and made an oxide's far too high.", "The surface stress is rough: in our test on one face of a metal, it went from 0.8 to 1.9 N/m with the mesh and the thickness.", "The moments are sizes, for each element's outermost atoms, however deep those lie. Each is within a sphere whose radius is about 0.4 of its atom's shortest bond, so a change in that bond at the face changes the value by that alone.", "The cut breaks 14.1 U–Pd (3.21 to 3.22 Å), 14.1 U–Sn (3.21 to 3.22 Å), 9.4 Pd–Sn (2.96 Å) and 4.7 U–U (2.96 Å) bonds per nm², for the two new faces together.", "The slab's two sides differ, so its energy and stress are their means, and any pair of numbers is in the order of the terminations.", "The slab is bare and stoichiometric. A learned potential (PET-OMat) chose its cut and starting positions, from which r²SCAN relaxed it, with its middle held. A reconstruction may have been missed, and no other thickness was tried.", "The values leave out spin–orbit coupling.", "The remaining notes are on the crystal's structure and ground state.", "A partly filled 5f shell has several states in r²SCAN, and a calculation can end in one that is up to 0.1 eV per atom above the lowest, with another gap and another ranking of the magnetic orders. In our tests, r²SCAN's volumes for metals with moments on uranium ran from 4% too small to 7% too large.", "DFT can miss strong correlation in the 5f bands of uranium, so the real states at the Fermi level may be quite different.", "r²SCAN can give a metal moments that are too large, or that the real one lacks, and can choose the wrong order."], "caution": "The crystal's structure or ground state is in some doubt; see the notes after the results.", "values": {"mean_surface_energy_J_per_m2": 1.29, "work_function_eV": [4.6, 2.68], "mean_tensile_surface_stress_averaged_over_directions_N_per_m": 1.6, "outer_atoms_move_out_from_slab_middle_A": [{"Pd": -0.23, "Sn": 0.03}, {"U": 0.04}], "moment_within_spheres_of_topmost_atoms_μB": [{"U": 2.43}, {"U": 2.94}], "their_moment_within_spheres_in_the_crystal_μB": [{"U": 2.49}, {"U": 2.49}]}, "structure": {"cell": {"a": 4.948, "c": 5.916}, "sites": [["U", "2a", 0, 0, 0], ["Pd", "2c", "1/3", "2/3", 0.25], ["Sn", "2d", "1/3", "2/3", 0.75]], "relaxed_in": "r²SCAN", "starting_structure": "a calculated one from the Materials Project", "slab": {"atoms": 24, "thickness_A": 11.8, "surface_cell": {"a": 4.95, "b": 8.57, "gamma": 90.0}}}, "ground_state": {"method": "r²SCAN", "program": "dft", "energy_above_hull_meV_per_atom": 0, "magnetic_order": "antiferromagnetic"}, "notes_on_the_results": {"notes": ["Another cut of this face gives 1.15 J/m².", "The remaining notes are on the crystal's structure and ground state.", "The ground state's moments on uranium are the spins alone, without the orbital moments that spin–orbit coupling brings. The real moments on uranium, and their order, may be quite different, and in many such metals they vanish."]}, "run_times": {"this_property": ["The learned potential PET-OMat, first guess at the structure, which DFT may not use (12 atoms): 8 s on 4 vCPUs (Intel Xeon).", "The learned potential PET-OMat, screening and relaxations of candidate slabs, 3 runs (at most 96 atoms): from 40 s (1 face) to 3.8 min (13 faces) on 16 vCPUs (AMD EPYC), summing to 5.2 min.", "r²SCAN relaxation in a fixed cell, 4 runs (spin-polarised, cell with vacuum): from 2.2 min (24 atoms, 56 k-points, 4 steps) to 7.1 min (24 atoms, 40 k-points, 9 steps) on 16 vCPUs (AMD EPYC), summing to 15 min.", "r²SCAN single point, 7 runs (spin-polarised): from 47 s (12 atoms, 847 k-points) to 4.0 min (36 atoms, 70 k-points, cell with vacuum) on 16 vCPUs, summing to 16 min.", "Together these used 9.6 vCPU-hours.", "These runs were for 4 cuts of its faces together."]}}